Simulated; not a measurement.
{"formula": "V2(OH)2BrCl", "space_group": "P3m1", "property": "orbital make-up of the electronic states", "method": {"name": "r²SCAN+U+rVV10 (U = 1 eV on V), with Löwdin's projections of the states", "program": "our DFT code", "known_error": "In our tests on eleven compounds of Cr to Ni, VASP's U, which acts on other orbitals than our DFT code's, gave the d states 1 to 9 points more of the valence edge, in one made the lowest empty state another band's, and moved the d states' centre up by up to 0.4 eV and the anion's p down by up to 0.6 in the five where those were compared, while another choice of orbitals often changes a share by 10 to 60% of itself."}, "notes": ["Our DFT code projects the states on free atoms' orbitals, made orthogonal by Löwdin's method, and our own script averages over energy, so counts and shares are approximate.", "A shell's centre is the mean energy of the middle 80% of its filled states, over all its element's atoms, and its marks are the means around their 10% and 90% points. Its count includes its share of the bonds, so a formally empty shell has one too.", "What a shell has below the lowest energy that is counted, as in the 2s bands of N, O and F, is left out, so its count can be short.", "Energies are from the valence-band top, and states are counted down to −12 eV. A shell may have gaps between its marks, so its centre is a mean and needn't be a level. Weight in a distant band can pull a mark far out, and the centre too.", "The U lowers the filled states of the shell that it acts on and raises the empty ones, so these figures depend on its size.", "The shares of the highest filled and the lowest empty state are means over any states that are degenerate with them. Those within 0.3 eV can differ, since a flatter band nearby can outweigh that state.", "The rest of the states lies in shells that aren't named, such as most elements' outer s, or in no orbital, as between the atoms. Most metals' empty p shells aren't projected on, so their neighbours' counts and shares take in part of that weight.", "These states are calculated without spin–orbit coupling, which would split Br 4p.", "The remaining notes are on the crystal's structure and ground state.", "In our tests on oxides, the gap in r²SCAN with a U missed measured ones by 0.5 eV on average, and was about as often too wide as too narrow.", "r²SCAN+U+rVV10 can choose the wrong magnetic order, or give one to a crystal that really has none."], "caution": "The crystal's structure or ground state is in some doubt; see the notes after the results.", "structure": {"cell": {"a": 3.438, "c": 10.718}, "sites": [["V", "1a", 0, 0, 0], ["V", "1b", "1/3", "2/3", 0.4854], ["O", "1c", "2/3", "1/3", 0.4019], ["O", "1c", "2/3", "1/3", 0.9168], ["H", "1c", "2/3", "1/3", 0.3117], ["H", "1c", "2/3", "1/3", 0.8266], ["Br", "1a", 0, 0, 0.6462], ["Cl", "1b", "1/3", "2/3", 0.1433]], "relaxed_in": "r²SCAN+U+rVV10 (U = 1 eV on V)", "starting_structure": "a calculated one from the Open Quantum Materials Database"}, "values": {"filled_shells": {"V 3d": {"electrons_per_atom": 3.5, "centre_eV": -0.92, "lower_mark_eV": -4.8, "upper_mark_eV": -0.1}, "O 2p": {"electrons_per_atom": 5.1, "centre_eV": -5.41, "lower_mark_eV": -8.1, "upper_mark_eV": -3.8}, "H 1s": {"electrons_per_atom": 0.3, "centre_eV": -8.0, "lower_mark_eV": -8.3, "upper_mark_eV": -5.5}, "Br 4p": {"electrons_per_atom": 5.5, "centre_eV": -3.92, "lower_mark_eV": -5.5, "upper_mark_eV": -2.3}, "Cl 3p": {"electrons_per_atom": 5.5, "centre_eV": -4.67, "lower_mark_eV": -5.9, "upper_mark_eV": -3.6}}, "shares_within_0.3_eV_of_the_valence_band_top_percent": {"V 3d": 90, "Br 4p": 4, "O 2p": 3, "Cl 3p": 2, "the rest": 1}, "shares_within_0.3_eV_of_the_conduction_band_bottom_percent": {"V 3d": 73, "H 1s": 5, "O 2p": 3, "Br 4p": 2, "Cl 3p": 1, "the rest": 16}, "shares_of_the_highest_filled_state_percent": {"V 3d": 94, "Br 4p": 5, "O 2p": 1}, "shares_of_the_lowest_empty_state_percent": {"V 3d": 74, "H 1s": 5, "Br 4p": 2, "O 2p": 2, "Cl 3p": 1, "the rest": 17}}, "ground_state": {"method": "r²SCAN+U+rVV10", "program": "our DFT code", "energy_above_hull_meV_per_atom": 70, "magnetic_order": "antiferromagnetic", "kind_of_order_is_decided_in_this_method": false}, "notes_on_the_results": {"notes": ["The remaining notes are on the crystal's structure and ground state.", "The magnetic order is undecided, since the states that were compared may fill their orbitals differently.", "In its magnetic order, a distortion strains the crystal by up to 0.8% and shifts atoms by up to 0.03 Å, which is averaged out in the structure that is given."]}, "run_times": {"this_property": ["Our DFT code, r²SCAN+U+rVV10 single point with density of states (16 atoms, 105 k-points, 960-point k-mesh for the density of states, spin-polarised): 2.0 min on 16 vCPUs (Intel Xeon)."]}}